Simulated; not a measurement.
{"formula": "CH3N5", "space_group": "P2_12_12_1", "property": "relaxed structure and formation energy", "method": {"name": "r²SCAN+rVV10", "program": "dft", "known_error": "On molecular and organic crystals with hydrogen in our tests, none with a Hubbard U, it put 14 formation energies 0.1 eV per atom below their measured enthalpies, and made volumes 5% too small, on average. Its competing phases and elements may have used any of our builds. Put on one zero, their energies agreed within 0.13 meV per atom in nine of ten, but about one magnetic run in fifty ended in another state."}, "notes": ["A learned potential took the relaxation's first steps, and DFT finished it. No distortion of lower symmetry was looked for, except any that an order of spins or orbitals brings, so the crystal may be unstable against one.", "The hull is built from a list of measured and predicted phases of these elements, in the same method. Most of those were relaxed by a learned potential and then loosely by DFT, which in a few left the potential's cell as it was.", "The formation energy leaves out zero-point energy, which matters with so much hydrogen, and in our tests those of compounds rich in N–H bonds lay 0.06 to 0.19 eV per atom below their measured enthalpies.", "The cohesive energy is relative to free atoms, and not to free molecules.", "An organic compound can lie far above the hull and still keep, since its bonds change only over high barriers.", "The groups are judged by their atoms' distances, and leave out bonds to metals.", "A label such as H1 counts that element's sites, in the structure's order.", "The formation energy is relative to graphite, H₂ molecules and N₂ molecules.", "In a crystal of molecules, the gap in r²SCAN+rVV10 was typically 35 to 45% narrower than by G₀W₀ in our tests."], "structure": {"cell": {"a": 3.487, "b": 5.07, "c": 17.748}, "sites": [["C", "4a", 0.1067, 0.1084, 0.3973], ["H", "4a", 0.155, 0.5021, 0.0052], ["H", "4a", -0.0504, 0.7407, 0.4339], ["H", "4a", 0.19, 0.1241, 0.8044], ["N", "4a", -0.0247, 0.9343, 0.4473], ["N", "4a", 0.1412, 0.7173, 0.7958], ["N", "4a", 0.2224, 0.5328, 0.8424], ["N", "4a", 0.2463, 0.9459, 0.829], ["N", "4a", 0.1216, 0.3703, 0.4066]], "relaxed_in": "r²SCAN+rVV10", "before_relaxation": {"source": "a measured one from the Crystallography Open Database", "space_group": "P2_12_12_1", "cell": {"a": 3.666, "b": 5.09, "c": 18.074}, "sites": [["C", "4a", 0.192, 0.1204, 0.4003], ["H", "4a", 0.0574, 0.5108, 0.002], ["H", "4a", 0.0578, 0.7475, 0.4369], ["H", "4a", 0.132, 0.1146, 0.8057], ["N", "4a", 0.0587, 0.9463, 0.4487], ["N", "4a", 0.0704, 0.706, 0.7985], ["N", "4a", 0.1362, 0.5172, 0.8462], ["N", "4a", 0.1762, 0.9343, 0.8319], ["N", "4a", 0.2183, 0.3839, 0.4103]]}}, "values": {"formation_energy_eV_per_atom": 0.018, "energy_above_hull_meV_per_atom": 214, "cohesive_energy_eV_per_atom": 4.28, "band_gap_eV": 3.87, "gap_is_direct": false, "least_direct_gap_eV": 3.95, "density_g_per_cm3": 1.8, "volume_Å3_per_atom": 8.72, "magnetic_order": "none", "covalent_groups_of_non_metals_per_formula_unit": {"CH3N5": 1}, "dimensions_of_bonding": 0, "is_polar": false, "nearest_neighbours_Å": {"H–N": 1.01, "N–N": 1.28, "C–N": 1.33}, "neighbours": {"C": "3 N (1 at 1.33 and 2 at 1.34 Å)", "H1, H2 and H3": "1 N at 1.01 to 1.02 Å, facing 1 N at 2.02 to 2.17 Å (N–H···N 130 to 176°)", "N1": "2 H at 1.01 and 1.02 Å (119° apart) and 1 C at 1.33 Å", "N2 and N3": "2 N at 1.28 to 1.35 Å (107 to 112° apart)", "N4": "1 H at 1.02 Å, 1 C at 1.34 Å and 1 N at 1.35 Å (C–N–N 109°)", "N5": "1 C at 1.34 Å and 1 N at 1.35 Å (C–N–N 106°)"}, "lowest_mixture_of_other_formulas": [{"formula": "C3H6N6", "space_group": "P2_1/c", "share_of_atoms": 0.556, "formation_energy_eV_per_atom": -0.23}, {"formula": "N2", "space_group": "P4_2/mnm", "share_of_atoms": 0.296, "formation_energy_eV_per_atom": -0.047, "structure_is_from": "the Materials Project"}, {"formula": "NH3", "space_group": "P2_13", "share_of_atoms": 0.148, "formation_energy_eV_per_atom": -0.365, "structure_is_from": "the Materials Project"}], "energy_above_that_mixture_meV_per_atom": 214}, "measured": ["Measured at 298 K: a = 3.666 Å, b = 5.090 Å and c = 18.074 Å (Fujihisa et al., CrystEngComm, 2011; COD 7205235). The relaxed volume is 7.0% smaller. In the measured cell, the relaxed fractional coordinates put the farthest atom 0.40 Å from its measured place."], "notes_on_the_results": {"notes": ["Its volume ends 7% smaller than in the measured structure from which it began. The calculation leaves out thermal and zero-point expansion.", "The strongest bonds, judged by their lengths, form separate CH₃N₅ groups, and the shortest contact between those is H–N at 2.02 Å. Between atoms other than H it is N–N at 2.94 Å.", "Another structure of this formula, a measured one (COD 7237645) in space group P-1, made of separate C₂H₆N₅ and N₅ groups, lies 74 meV per atom above the crystal.", "No moments survive from a start with parallel spins.", "The band gap is indirect, from a point near k = (0.2, 0, 0) to the zone-boundary point k = (0.5, 0, 0). The least direct gap lies at the zone-boundary point k = (0.5, 0, 0.5). Here k is in the reciprocal axes of the conventional cell."]}, "run_times": {"relaxation_and_ground_state": ["The learned potential PET-MAD, first guess at the structure, which DFT may not use (36 atoms): 20 s on 4 vCPUs (Intel Xeon).", "r²SCAN+rVV10 single point (36 atoms, 30 k-points, spin-polarised): 12 s on 16 vCPUs (AMD EPYC).", "r²SCAN+rVV10 relaxation, 2 runs (36 atoms): 14 s (144 k-points, 2 steps) and 22 s (30 k-points, 13 steps) on 16 vCPUs (AMD EPYC).", "r²SCAN+rVV10 single point with band energies, 2 runs (36 atoms, 30 k-points): 8 s (bands at 19 k-points) and 12 s (bands at 56 k-points) on 16 vCPUs (AMD EPYC).", "Together these used 19 vCPU-minutes."]}}